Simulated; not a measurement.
{"formula": "Rb2ThRe2N6", "space_group": "C2/m", "property": "Bader charges", "method": {"name": "r²SCAN, with Bader's analysis of the density", "program": "our DFT code", "known_error": "In our tests on over 100 crystals, our DFT code's and VASP's mean charges of an element differed by 0.01 e in the median, and by about 0.3 e at most, in perchlorates, where our DFT code's match a calculation with all the electrons."}, "notes": ["A Bader charge is not an oxidation state: in a salt it's usually smaller, and in an alloy it also counts how the atoms share the space.", "Our own script averages the atoms' charges, and gives any maximum of the density on a bond between two like atoms of a non-metal or metalloid to those atoms.", "The values leave out spin–orbit coupling.", "The remaining notes are on the crystal's structure and ground state.", "The gap in r²SCAN is typically 20 to 30% too narrow, by our tests."], "values": {"mean_charges_e": {"Rb": 0.84, "Th": 2.67, "Re": 1.8, "N": -1.32}, "mean_basin_volumes_Å3": {"Rb": 26.3, "Th": 19.5, "Re": 16.3, "N": 19.3}}, "structure": {"cell": {"a": 11.014, "b": 6.316, "c": 7.418, "beta": 121.36}, "sites": [["Rb", "4i", 0.2126, 0, 0.6726], ["Th", "2a", 0, 0, 0], ["Re", "4i", 0.4437, 0, 0.2897], ["N", "4i", 0.2584, 0, 0.1844], ["N", "8j", 0.0106, 0.2642, 0.2432]], "relaxed_in": "r²SCAN", "starting_structure": "a calculated one from the Alexandria database"}, "ground_state": {"method": "r²SCAN", "program": "our DFT code", "energy_above_hull_meV_per_atom": 33, "magnetic_order": "none"}, "run_times": {"this_property": ["Our DFT code, r²SCAN single point with Bader charges (11 atoms, 180 k-points): 23 s on 4 vCPUs (Intel Xeon)."]}}